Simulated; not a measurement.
{"formula": "Zr2MnFe", "space_group": "Fm-3m", "property": "plasma frequency and Fermi velocity", "method": {"name": "r²SCAN", "program": "The DFT code and BoltzTraP2 26.3.1", "known_error": "In our tests on 28 metals, its plasma frequencies missed the measured ones by 13% in the median and were mostly too high, most of all in the magnets Fe and FeSn, at 1.7 and 2.6 times the measured."}, "notes": ["BoltzTraP2 interpolated the bands from 104 irreducible k-points. The sums over the Fermi surface are at 300 K, without spin–orbit coupling. The plasma frequency is Drude's, unscreened. All electrons are taken to have one mean free path λ, which isn't calculated. Correlations that make electrons heavier are left out.", "These are the figures of the magnetic order that is given, and can change much with that order.", "The remaining notes are on the crystal's structure and ground state.", "r²SCAN puts the magnetic metals Cr, Fe and Co too low in energy beside many of their compounds, so one that has been made can seem unstable, most of all where that element is among its competing phases.", "r²SCAN can give a metal moments that are too large, or that the real one lacks, and can choose the wrong order."], "values": {"plasma_frequency_eV": 5.29, "rms_fermi_velocity_1e5_m_per_s": 4.22, "resistivity_times_mean_free_path_1e-16_ohm_m2": 8.09, "spin_polarisation_of_current_percent": 14}, "structure": {"cell": {"a": 6.596}, "sites": [["Zr", "8c", 0.25, 0.25, 0.25], ["Mn", "4a", 0, 0, 0], ["Fe", "4b", 0.5, 0.5, 0.5]], "relaxed_in": "r²SCAN", "starting_structure": "a calculated one from the Alexandria database"}, "ground_state": {"method": "r²SCAN", "program": "dft", "energy_above_hull_meV_per_atom": 126, "magnetic_order": "ferrimagnetic"}, "notes_on_the_results": {"notes": ["The mean plasma frequency is 3.99 eV for the majority spin and 3.48 eV for the minority spin, which add in squares. In these sums the two spins have 0.35 and 0.73 states per eV and atom, with root-mean-square velocities of 5.59 and 3.38 × 10⁵ m/s. With one relaxation time, the current's spin polarisation is 14%, in favour of the majority spin."]}, "run_times": {"this_property": ["r²SCAN single point with band energies, 2 runs (4 atoms, 14×14×14 k-mesh, spin-polarised): 14 s (bands at 104 k-points) and 16 s (bands at 45 k-points) on 4 vCPUs (Intel Xeon).", "r²SCAN single point with band energies (4 atoms, 14×14×14 k-mesh, bands at 320 k-points, spin-polarised): 8 s on 16 vCPUs (Intel Xeon).", "BoltzTraP2, band interpolation and Boltzmann transport, 2 runs (4 atoms, 8 bands): 11 s (45 irreducible k-points) and 11 s (104 irreducible k-points) on 4 vCPUs (AMD EPYC).", "Together these used 5.6 vCPU-minutes."]}}